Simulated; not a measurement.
{"formula": "K6Si2O7", "space_group": "P2_1/c", "property": "refractive index and optical absorption", "method": {"name": "r²SCAN by independent particles, moved to HSE06's gap, without excitons, local fields, phonons or spin–orbit coupling", "program": "dft", "known_error": "In our tests on 54 crystals with direct gaps over 1.2 eV, it missed the refractive index measured below the gap by 3% on average, while Abbe numbers were about a quarter too high, and absorption near the edge was often only half the measured."}, "notes": ["The remaining notes are on the crystal's structure and ground state.", "The gap in r²SCAN is typically 20 to 30% too narrow, by our tests."], "values": {"refractive_index_at_long_wavelengths": 1.56, "electronic_permittivity": 2.45, "refractive_index_at_589_nm": 1.58, "birefringence_at_long_wavelengths": 0.006, "birefringence_at_589_nm": 0.007, "abbe_number": 58, "onset_of_direct_absorption_at_1_per_μm_eV": 6.14, "onset_above_band_gap_eV": 0.89, "onset_of_direct_absorption_at_10_per_μm_eV": 6.85, "direct_absorption_at_589_nm_per_μm": 0, "efficiency_of_an_ideal_solar_cell_0.5_μm_thick_by_direct_absorption_percent": 0.0}, "structure": {"cell": {"a": 6.436, "b": 8.87, "c": 10.855, "beta": 124.88}, "sites": [["K", "4e", 0.1028, 0.2179, 0.2224], ["K", "4e", 0.2931, 0.5262, 0.0454], ["K", "4e", 0.4708, 0.149, 0.0857], ["Si", "4e", 0.174, 0.636, 0.6263], ["O", "2a", 0, 0, 0], ["O", "4e", 0.0054, 0.2147, 0.4346], ["O", "4e", 0.2391, 0.5818, 0.7878], ["O", "4e", 0.4279, 0.6589, 0.6287]], "relaxed_in": "r²SCAN", "starting_structure": "a measured one from the Crystallography Open Database"}, "ground_state": {"method": "r²SCAN", "program": "dft", "energy_above_hull_meV_per_atom": 0, "magnetic_order": "none"}, "notes_on_the_results": {"notes": ["Every transition is moved up by 0.99 eV, which makes the least direct gap 5.25 eV, as in HSE06. That is also its band gap.", "The transition across r²SCAN's least direct gap, at Γ, is forbidden or nearly so: its Kane energy 2|p|²/m is under 0.01 eV. The first transition at that point whose mean Kane energy is 1 eV or more lies 1.16 eV higher.", "Direct absorption that is under 1 per μm, but can still matter in a thick piece, begins at the least direct gap of 5.25 eV.", "Some polarisation reaches 1 per μm at 5.83 eV, and at 6.36 eV all of them do, a spread of 0.53 eV. The first polarisation lies at 10° from c and the last along b, 90° apart.", "Up to 12 eV, the mean ε₂, smoothed, has peaks of 2.0 at 8.9 eV and 2.4 at 10.6 eV.", "The onsets share the error of HSE06's gap. In our tests on crystals other than halides to which it gave 4 to 6 eV, HSE06 missed 14 measured band gaps by 0.4 eV on average, nearly always too narrow, and 28 edges of absorption by as much, either way."]}, "run_times": {"this_property": ["HSE06 single point with band energies (30 atoms, 12 k-points, bands at 6 k-points): 36 s on 16 vCPUs (AMD EPYC).", "r²SCAN single point with independent-particle optics, 2 runs (30 atoms, 40 k-points): 16 s (1 k-point for the optics, 56 empty bands) and 4.3 min (102 empty bands) on 16 vCPUs (AMD EPYC).", "Together these used 83 vCPU-minutes."]}}